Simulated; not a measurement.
{"material": "amorphous Al₅₂Y₄₈ oxide", "family": "amorphous high-κ oxides", "design": {"base": "Al", "second": "Y", "second_percent": 48, "third": null, "third_percent": 0, "fourth": null, "fourth_percent": 0, "nitrogen": 0}, "nominal_atomic_percent": {"Al": 20.8, "O": 60.0, "Y": 19.2}, "method": "One cell of this glass, which learned potentials quenched from the melt and DFT then relaxed. One cell's values scatter about the glass's. Springs kept the hot anions from pairing. So fast a quench leaves more disorder than a real glass has, and the composition may really crystallise or unmix. VASP then calculated the cells in r²SCAN+rVV10 at one k-point, without spin. A cell counts as relaxed if no force is over 0.15 eV/Å. A learned potential proposes how the ions follow a strain or a field, and directions in which it slides are pinned. That can leave one cell's modulus a fifth too high. The moduli are Voigt's averages, an upper bound. Neighbours are counted within 1.32 times the cation's usual distance to its three nearest anions, and their means are over the cations. The mean bond length averages each kind of bond's median. The formation energy is from the elements' crystals and molecules, whose runs had their own cutoff and k-meshes, with no correction. The electrons' responses are plain r²SCAN's. The spectrum is of independent electrons on a finer mesh, with the empty bands raised by HSE06's shift. Tauc's line is fitted where α is 30,000 to 200,000 per cm, and no gap is given where it ends well below the cells' lowest transitions. The index is at 633 nm, from ε∞ in a finite field, with that spectrum's dispersion.", "check_against_measurements": {"summary": "Against measurements on dense films and bulk glasses of oxides and oxynitrides, this method's mean error, and its root-mean-square error in a change, were: density 1% low and 5% (45 cases); Young's modulus 18% low and 21% (29 cases); index 1% high and 3% (34 cases); dielectric constant κ 3% low and 37% (76 cases); Tauc gap 13% low and 23% (31 cases, and 1 with no value). Over amorphous materials of all sorts, they were 1% high and 2% for 50 bond lengths, and 1% high and 13% for 53 coordination numbers. No formation energy or thermal conductivity was compared.", "properties": {"density": {"bar": "met", "least_change_taken_as_resolved": "12%"}, "Young's modulus": {"bar": "missed, with an error in a change of 21% (23% among films), against a bar of 11% and 64% for predicting no change", "least_change_taken_as_resolved": "26%"}, "refractive index": {"bar": "missed, with an error in a change of 4.1% among films, against a bar of 3.5% and 19% for predicting no change", "least_change_taken_as_resolved": "7%"}, "dielectric constant κ": {"bar": "missed, with an error in a change of 37% (45% among films), against a bar of 15% and 90% for predicting no change", "least_change_taken_as_resolved": "57%"}, "Tauc gap": {"bar": "missed, with an error in a change of 23%, against a bar of 9% and 39% for predicting no change", "least_change_taken_as_resolved": "26%"}, "mean bond length": {"bar": "missed, with an error in a change of 2.7% among films, against a bar of 2% and 22% for predicting no change", "least_change_taken_as_resolved": "4%"}, "mean coordination number": {"bar": "missed, with an error in a change of 13% (15% among films), against a bar of 10% and 69% for predicting no change", "least_change_taken_as_resolved": "17%"}}}, "atoms_in_the_cell": {"Al": 21, "O": 60, "Y": 19}, "density_g_per_cm3": 4.124, "youngs_modulus_gpa": 113.745, "mean_coordination": 5.3, "mean_bond_length_angstrom": 2.084, "formation_energy_ev_per_atom": -3.512, "bulk_modulus_gpa": 85.346, "shear_modulus_gpa": 44.506, "failures": [], "structure_from_the_learned_potential": {"cubic_cell_side_angstrom": 10.947, "positions_angstrom": {"Al": [[3.74, 5.356, 6.216], [7.872, 9.464, 10.918], [3.719, 8.976, 0.761], [10.144, 8.27, 4.025], [7.573, 7.376, 8.236], [4.772, 0.583, 8.314], [5.375, 0.472, 0.433], [6.046, 8.887, 2.562], [5.3, 3.6, 0.554], [0.665, 0.532, 4.76], [8.541, 4.549, 7.538], [1.756, 8.74, 9.931], [2.108, 10.327, 7.519], [8.38, 4.064, 10.792], [0.005, 3.662, 8.914], [8.726, 2.043, 1.41], [1.906, 4.946, 3.885], [9.857, 9.65, 9.278], [4.389, 7.073, 3.493], [9.928, 2.55, 6.448], [6.351, 3.15, 3.093]], "O": [[8.341, 8.537, 9.39], [4.386, 4.89, 10.718], [6.154, 7.064, 3.052], [6.663, 3.737, 10.329], [6.728, 7.844, 6.728], [4.844, 10.112, 1.543], [1.616, 10.428, 9.216], [6.236, 6.758, 9.256], [5.819, 1.978, 8.11], [0.22, 5.041, 3.469], [3.22, 0.765, 7.483], [7.207, 4.031, 4.371], [8.381, 2.675, 7.31], [4.71, 6.254, 5.106], [9.77, 4.331, 6.214], [3.651, 8.666, 9.975], [7.355, 1.8, 2.439], [9.31, 4.297, 9.233], [0.34, 2.534, 7.62], [2.073, 4.939, 5.681], [1.661, 6.994, 10.377], [5.5, 10.071, 7.733], [6.862, 4.818, 7.071], [1.835, 1.937, 4.752], [6.938, 0.012, 10.704], [4.086, 7.477, 1.607], [6.923, 8.47, 1.018], [5.088, 2.298, 3.995], [1.77, 10.613, 3.516], [9.366, 10.927, 8.29], [5.988, 4.416, 1.918], [9.601, 9.94, 0.129], [2.448, 3.776, 2.679], [4.298, 0.478, 9.999], [2.637, 6.578, 3.554], [4.386, 3.745, 6.448], [10.641, 7.91, 2.337], [8.778, 2.211, 10.64], [10.167, 10.035, 3.908], [0.133, 5.499, 0.823], [2.948, 8.837, 7.023], [10.072, 1.319, 2.214], [8.949, 6.987, 4.347], [3.172, 3.18, 8.85], [4.503, 8.831, 4.066], [10.122, 1.47, 5.139], [0.612, 5.272, 8.392], [0.126, 8.421, 9.098], [0.487, 7.801, 5.133], [8.338, 5.88, 0.275], [3.735, 5.93, 7.897], [1.724, 1.329, 1.216], [8.982, 6.384, 7.762], [1.923, 9.183, 0.824], [7.084, 0.651, 5.632], [9.107, 3.776, 1.55], [1.135, 10.492, 6.116], [4.78, 2.027, 1.075], [7.132, 9.714, 3.636], [0.933, 3.3, 10.344]], "Y": [[6.097, 9.704, 5.615], [0.503, 3.284, 1.625], [5.288, 4.251, 8.576], [2.324, 1.457, 10.064], [0.019, 6.063, 6.307], [1.532, 6.986, 1.636], [6.318, 2.67, 5.952], [6.995, 6.13, 5.078], [6.132, 6.398, 0.608], [4.657, 8.023, 8.199], [10.234, 6.513, 9.884], [2.317, 8.929, 4.903], [7.857, 1.247, 8.934], [0.267, 10.416, 1.802], [9.427, 5.825, 2.387], [2.459, 2.673, 6.681], [2.455, 5.108, 9.68], [3.199, 1.673, 2.995], [8.456, 0.495, 3.962]]}}, "structure_relaxed_by_dft": {"cubic_cell_side_angstrom": 10.899, "positions_angstrom": {"Al": [[3.713, 5.342, 6.198], [7.875, 9.415, 10.862], [3.722, 8.929, 0.752], [10.109, 8.255, 4.006], [7.549, 7.347, 8.195], [4.743, 0.585, 8.301], [5.366, 0.476, 0.446], [6.044, 8.845, 2.562], [5.208, 3.621, 0.601], [0.638, 0.495, 4.724], [8.508, 4.533, 7.506], [1.755, 8.685, 9.878], [2.086, 10.273, 7.484], [8.322, 4.056, 10.731], [10.884, 3.638, 8.88], [8.634, 2.007, 1.34], [1.898, 4.921, 3.876], [9.871, 9.596, 9.179], [4.401, 7.024, 3.473], [9.888, 2.533, 6.42], [6.304, 3.127, 3.094]], "O": [[8.321, 8.518, 9.32], [4.304, 4.905, 10.711], [6.176, 7.019, 3.052], [6.584, 3.828, 10.356], [6.706, 7.816, 6.695], [4.85, 10.06, 1.545], [1.59, 10.377, 9.184], [6.219, 6.728, 9.216], [5.783, 1.987, 8.103], [0.216, 5.035, 3.445], [3.212, 0.748, 7.44], [7.205, 3.993, 4.352], [8.355, 2.667, 7.301], [4.701, 6.232, 5.098], [9.733, 4.309, 6.183], [3.635, 8.586, 9.922], [7.268, 1.778, 2.39], [9.26, 4.316, 9.196], [0.34, 2.504, 7.598], [2.053, 4.918, 5.662], [1.602, 6.961, 10.357], [5.544, 10.053, 7.74], [6.827, 4.796, 7.054], [1.798, 1.923, 4.724], [6.933, 0.01, 10.669], [4.107, 7.443, 1.61], [6.933, 8.432, 1.023], [5.052, 2.267, 4.011], [1.794, 10.555, 3.491], [9.404, 10.875, 8.183], [5.891, 4.417, 1.976], [9.617, 9.877, 0.079], [2.435, 3.767, 2.655], [4.267, 0.449, 9.978], [2.644, 6.552, 3.547], [4.358, 3.734, 6.433], [10.564, 7.884, 2.313], [8.662, 2.206, 10.519], [10.163, 10.023, 3.903], [0.114, 5.453, 0.823], [2.963, 8.805, 6.985], [9.972, 1.279, 2.155], [8.933, 6.964, 4.368], [3.153, 3.163, 8.824], [4.53, 8.791, 4.037], [10.072, 1.474, 5.097], [0.598, 5.241, 8.348], [0.16, 8.346, 8.961], [0.518, 7.768, 5.076], [8.312, 5.875, 0.284], [3.709, 5.915, 7.875], [1.691, 1.318, 1.222], [8.945, 6.366, 7.705], [1.931, 9.129, 0.82], [7.087, 0.668, 5.642], [9.034, 3.737, 1.523], [1.125, 10.428, 6.084], [4.723, 2.022, 1.069], [7.146, 9.669, 3.633], [0.9, 3.275, 10.312]], "Y": [[6.096, 9.683, 5.599], [0.467, 3.27, 1.636], [5.247, 4.245, 8.568], [2.29, 1.46, 10.03], [10.884, 6.078, 6.285], [1.508, 6.934, 1.651], [6.289, 2.68, 5.947], [6.979, 6.102, 5.07], [6.11, 6.363, 0.604], [4.66, 7.987, 8.144], [10.188, 6.488, 9.851], [2.345, 8.883, 4.863], [7.809, 1.145, 8.805], [0.281, 10.365, 1.773], [9.35, 5.801, 2.384], [2.434, 2.662, 6.649], [2.418, 5.096, 9.64], [3.17, 1.648, 2.984], [8.424, 0.52, 3.927]]}}, "run_times": ["melt and quench on the learned potential PET-MAD-S 1.6 (with VASP's single points, to correct its pressure), 6 runs (100 atoms): 2,817 to 8,930 s each on 4 vCPUs (AMD EPYC, Intel Xeon).", "r²SCAN+rVV10 relaxation in VASP, 6 runs (100 atoms): 352 to 1,334 s each on 16 vCPUs (AMD EPYC, Intel Xeon).", "r²SCAN response to a field in VASP, 4 runs (100 atoms): 1,137 to 1,888 s each on 16 vCPUs (AMD EPYC).", "r²SCAN+rVV10 force constants in VASP, 4 runs (100 atoms): 449 to 788 s each on 16 vCPUs (AMD EPYC, Intel Xeon).", "r²SCAN+rVV10 elastic constants in VASP, 6 runs (100 atoms): 726 to 1,577 s each on 16 vCPUs (AMD EPYC, Intel Xeon).", "HSE06 levels in VASP, 4 runs (100 atoms): 194 to 300 s each on 16 vCPUs (AMD EPYC).", "r²SCAN optical spectrum in VASP, 4 runs (100 atoms): 427 to 1,645 s each on 16 vCPUs (AMD EPYC, Intel Xeon)."]}